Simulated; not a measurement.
{"formula": "CuNb3O8", "space_group": "P2_1/c", "property": "point defect", "of": {"defect": "interstitial Cu"}, "method": {"name": "DD-RSH-CAM supercell at one k-point, with the atoms held where r²SCAN left them after a search in PBEsol, and corrected for its size", "program": "VASP 6.6.1, with our DFT code for the band gap and the permittivities, our DFT code for the step to the valence-band top, and pydefect 0.10.1 for the correction", "known_error": "This sort of defect wasn't checked systematically, but donors' levels deeper than 0.1 eV were 0.4 eV from measured ones on average, and anion vacancies' 0.2 eV. Any check of this hybrid's levels against measurement, here or in the notes, used r²SCAN's step from the supercell's highest filled level to the valence-band top. None was repeated with the hybrid's own step, which is used here. That step is calculated in our DFT code, and is taken to be the same in VASP."}, "notes": ["Charges from +3 to −1 were calculated, in a supercell of 96 atoms whose images lie 9.1 Å apart. There, at one mean-value k-point, away from Γ, VASP relaxed nine defect structures with PBEsol, and then, with r²SCAN, the best at each charge that the defect held. A relaxation stops, often at its first step in the second functional, once it is predicted to gain under 4 meV more in the first or 8 meV in the second, and that gain is counted. One that runs out of steps may have up to 50 meV left. The size correction (after Kumagai and Oba) uses a static permittivity of 28 to 54 by axis.", "Where Cu has a partly filled d or f shell, its levels are less sure, since its structures and spins come from semilocal functionals, and a hybrid too can misplace such a shell.", "Each charge's spin was chosen at a k-point that splits degenerate levels, and in PBEsol unless another came close there, so a higher one may be the true one. Only its likeliest places were calculated, so a lower one may have been missed. Only the nearest neighbours are listed, so longer bonds may be left out.", "The remaining notes are on the crystal's structure and ground state.", "r²SCAN binds monovalent Cu in oxides too weakly against divalent Cu and the metal, by about 0.1 eV for each Cu atom in our test against measurement. So it makes Cu₂O unstable against CuO and Cu, though the real one is stable.", "r²SCAN puts Cu's and Ag's filled d levels too high, so such a compound's gap is typically 0.8 to 1.5 eV too narrow, and can close."], "caution": "Some of these results are doubtful; see the notes after them.", "structure": {"cell": {"a": 7.523, "b": 5.047, "c": 15.314, "beta": 107.35}, "sites": [["Cu", "4e", 0.2409, 0.244, 0.0801], ["Nb", "4e", 0.0164, 0.7448, 0.1645], ["Nb", "4e", 0.2478, 0.7494, 0.4242], ["Nb", "4e", 0.4911, 0.2378, 0.3324], ["O", "4e", 0.0032, 0.0692, 0.0987], ["O", "4e", 0.0849, 0.581, 0.7844], ["O", "4e", 0.1475, 0.0734, 0.4527], ["O", "4e", 0.2349, 0.6025, 0.1549], ["O", "4e", 0.2782, 0.0781, 0.8452], ["O", "4e", 0.3507, 0.6028, 0.5387], ["O", "4e", 0.416, 0.0724, 0.2182], ["O", "4e", 0.4585, 0.5737, 0.8995]], "relaxed_in": "r²SCAN", "starting_structure": "a calculated one from the Materials Project"}, "values": {"host_band_gap_eV": 2.54, "stable_charges": [1, 0], "further_charges_may_be_stable": true, "transition_levels": [{"charges": "+1/0", "above_valence_band_eV": 2.02, "below_conduction_band_eV": 0.52}]}, "ground_state": {"method": "r²SCAN", "program": "our DFT code", "energy_above_hull_meV_per_atom": 18, "magnetic_order": "none"}, "notes_on_the_results": {"notes": ["VASP then ran DD-RSH-CAM on three of the defect's structures and on the perfect cell, with the atoms held. Those are the states that were stable in r²SCAN or might become so, with any other spin that lay lowest in PBEsol but that neither of the two could hold, and the hybrid hasn't tested any other charge. The valence-band top is the perfect cell's highest level, moved by DD-RSH-CAM's own step from its k-point to the true top, and the gap of 2.5 eV is DD-RSH-CAM's by our DFT code. The step from the perfect cell's highest filled level to the valence-band top is −0.12 eV, by two DD-RSH-CAM runs in our DFT code on r²SCAN's structures: the perfect supercell at its one k-point, and the crystal's own cell on a k-mesh. Having only one k-point shifts that level, usually downwards through the exact exchange, and counting the step from it cancels that error. Here that level has come out above the true top, so the step is below zero. DD-RSH-CAM's share of exact exchange falls from 100% at short range to 12% at long range, which is the inverse of the crystal's electronic permittivity, and is half way between at 0.4 Å. Where a band edge is made of d levels whose shell isn't full, DD-RSH-CAM's gap can be far too wide: by 1 to 3 eV in the monoxides from MnO to NiO (Liu et al., 2020, J. Phys.: Condens. Matter 32, 015502). In our tests it is 0.7 eV too wide in TiO₂, whose shell is empty, and in LiCoO₂, whose cobalt has no moment, it is 6.5 eV where HSE06 gives 4.2. In our tests DD-RSH-CAM gives Cu₂O its measured gap, but makes those of CuCl, CuBr and CuI 0.5 to 0.8 eV too wide.", "As the Fermi level rises through the gap, the defect's charge goes from +1 to 0. (+1/0) lies 2.02 eV above the valence-band top and 0.52 eV below the conduction-band bottom. No negative state was found to be stable in the gap (but no starting structure put a second electron into the first one's distortion).", "Counting from the valence-band top, the study from r²SCAN's energies, in HSE06's gap of 1.8 eV, has (+1/0) at 1.54 eV. That puts (+1/0) 0.24 eV below HSE06's conduction-band bottom. That study's energy at a charge of 0 isn't plain r²SCAN's, whose self-interaction tends to spread a carrier. The trapped electron's energy is taken from its orbital, as calculated in the same structure without that carrier. Not all of that study's levels are settled. That study's figures are by VASP.", "At a charge of +1, it has 3 O at 1.90 Å, and one Cu atom has moved 1.2 Å away from it. At a charge of 0, with one unpaired electron and 52% of the atoms' spin on one Nb, it has 3 O at 1.88 to 1.92 Å, and one Cu atom has moved 1.2 Å away from it.", "At a charge of 0, DD-RSH-CAM leaves a force of 0.9 eV/Å, net of any in the perfect cell, on an atom, so that state might gain up to some tenths of an eV by relaxing."]}, "run_times": {"this_property": ["Our DFT code, r²SCAN DFPT permittivity and Born charges with their ground state (48 atoms, 48 k-points, further k-points of its own for the field's response): 6.0 min on 16 vCPUs (Intel Xeon).", "Our DFT code, RPA@r²SCAN dielectric matrix at one q-point with its ground state (48 atoms, 2 k-points, 2,315 empty bands, 100 eV screening cutoff): 96 s on 16 vCPUs (AMD EPYC).", "Our DFT code, DD-RSH-CAM single point (48 atoms, 32 k-points): 5.3 min on 32 vCPUs (AMD EPYC).", "Our DFT code, DD-RSH-CAM's screened stand-in single point with band energies (48 atoms, 32 k-points, bands at 2 k-points): 11 min on 32 vCPUs (Intel Xeon).", "Our DFT code, r²SCAN single point (48 atoms, 18 k-points): 26 s on 4 vCPUs (AMD EPYC).", "Our DFT code, HSE06 single point with band energies (48 atoms, 32 k-points, bands at 2 k-points): 9.2 min on 32 vCPUs (AMD EPYC).", "Our DFT code, r²SCAN single point with band energies (48 atoms, 36 k-points, bands at 4 k-points): 18 s on 16 vCPUs (AMD EPYC).", "Our DFT code, r²SCAN DFPT Γ-point phonons, permittivity and Born charges with their ground state (48 atoms, 48 k-points, further k-points of its own for the field's response): 11 min on 16 vCPUs (AMD EPYC).", "pydefect, finite-size charge corrections, 16 runs: 2 to 5 s each on 4 vCPUs, summing to 42 s.", "Our DFT code, DD-RSH-CAM single point of the perfect supercell for the step to the valence-band top (96 atoms, 1 k-point): 33 s on 16 vCPUs (Intel Xeon).", "Our DFT code, DD-RSH-CAM single point with band edges for the step to the valence-band top (48 atoms, 40 k-points): 2.3 min on 16 vCPUs (Intel Xeon).", "Its runs, timed or not, include those on the perfect crystal, and the semilocal search for the defect's structures."]}}